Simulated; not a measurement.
{"formula": "K2MgRuH6", "space_group": "P-3m1", "property": "refractive index and optical absorption", "method": {"name": "r²SCAN by independent particles, moved to HSE06's gap, without excitons, local fields, phonons or spin–orbit coupling", "program": "dft", "known_error": "In our tests on 54 crystals with direct gaps over 1.2 eV, it missed the refractive index measured below the gap by 3% on average, while Abbe numbers were about a quarter too high, and absorption near the edge was often only half the measured."}, "notes": ["If this gap lies between the filled and the empty d levels of Ru, excitations within that shell can absorb light far below it.", "The onsets share the error of HSE06's gap. In our tests on 13 compounds of Ru, Rh or Os without moments, to which it gave under 2.3 eV, HSE06's gap was always wider than the measured one, by 0.35 eV on average.", "The remaining notes are on the crystal's structure and ground state.", "The gap in r²SCAN is typically 20 to 30% too narrow, by our tests."], "caution": "Some of these results are doubtful; see the notes after them.", "values": {"refractive_index_at_long_wavelengths": 1.77, "electronic_permittivity": 3.12, "refractive_index_at_589_nm": 1.81, "refractive_index_at_589_nm_by_polarisation": {"across c": 1.76, "along c": 1.91}, "birefringence_at_long_wavelengths": 0.132, "birefringence_at_589_nm": 0.154, "abbe_number": 25, "onset_of_direct_absorption_at_1_per_μm_eV": 3.83, "onset_above_band_gap_eV": 0.25, "onset_of_direct_absorption_at_10_per_μm_eV": 5.83, "direct_absorption_at_589_nm_per_μm": 0, "efficiency_of_an_ideal_solar_cell_0.5_μm_thick_by_direct_absorption_percent": 0.2}, "structure": {"cell": {"a": 5.884, "c": 4.953}, "sites": [["K", "2d", "1/3", "2/3", 0.3151], ["Mg", "1a", 0, 0, 0], ["Ru", "1b", 0, 0, 0.5], ["H", "6i", 0.1385, 0.8615, 0.7014]], "relaxed_in": "r²SCAN", "starting_structure": "a calculated one from the Alexandria database"}, "ground_state": {"method": "r²SCAN", "program": "dft", "energy_above_hull_meV_per_atom": 0, "magnetic_order": "none"}, "notes_on_the_results": {"notes": ["Every transition is moved up by 1.03 eV, which makes the least direct gap 3.62 eV, as in HSE06. The band gap in HSE06 is 3.58 eV, and without phonons nothing is absorbed between the two.", "The transition across r²SCAN's least direct gap, at L, is forbidden or nearly so: its Kane energy 2|p|²/m is under 0.01 eV. The first transition at that point whose mean Kane energy is 1 eV or more lies 2.26 eV higher.", "Some polarisation reaches 1 per μm at 3.80 eV, and at 4.20 eV all of them do, a spread of 0.40 eV. By axis, it is first reached at 4.20 eV across c and 3.80 eV along c.", "Up to 11 eV, the mean ε₂, smoothed by 0.1 eV, has peaks of 0.49 at 4.3 eV, 4.6 at 6.8 eV and 4.6 at 7.3 eV.", "Spin–orbit coupling, which is left out, narrows the band gap by 0.05 eV, and may move the onsets by as much."]}, "run_times": {"this_property": ["HSE06 single point with band energies (10 atoms, 80 k-points, bands at 5 k-points): 12 s on 16 vCPUs (AMD EPYC).", "r²SCAN single point with independent-particle optics (10 atoms, 150 k-points, 62 bands, k·p interpolation between the k-points): 21 s on 4 vCPUs (AMD EPYC).", "r²SCAN single point with independent-particle optics (10 atoms, 150 k-points, 1 k-point for the optics, 22 empty bands): 7 s on 4 vCPUs (AMD EPYC).", "Together these used 5.1 vCPU-minutes."]}}